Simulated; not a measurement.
{"formula": "BeS", "space_group": "F-43m", "property": "point defect", "of": {"defect": "F on S's site"}, "method": {"name": "HSE06 supercell at one k-point, with the atoms held where r²SCAN left them after a search in PBEsol, and corrected for its size", "program": "VASP 6.6.1, with our DFT code for the band gap and the permittivities, and pydefect 0.10.1 for the correction", "known_error": "Twenty donors' levels were 0.13 eV from measured ones on average, but the eight deeper than 0.1 eV were 0.3 off and the worst 1.2."}, "notes": ["Charges from +1 to −1 were calculated, in a supercell of 54 atoms whose images lie 10.3 Å apart. There, at one mean-value k-point, away from Γ, VASP relaxed ten defect structures with PBEsol, and then, with r²SCAN, the best at each charge that the defect held. A relaxation stops, often at its first step in the second functional, once it is predicted to gain under 4 meV more in the first or 8 meV in the second, and that gain is counted. One that runs out of steps may have up to 50 meV left. The size correction (after Kumagai and Oba) uses a static permittivity of 7.1.", "Only the nearest neighbours are listed, so longer bonds may be left out.", "The remaining notes are on the crystal's structure and ground state.", "The gap in r²SCAN is typically 20 to 30% too narrow, by our tests."], "caution": "Some of these results are doubtful; see the notes after them.", "structure": {"cell": {"a": 4.869}, "sites": [["Be", "4a", 0, 0, 0], ["S", "4c", 0.25, 0.25, 0.25]], "relaxed_in": "r²SCAN", "starting_structure": "a measured one from the Crystallography Open Database"}, "values": {"host_band_gap_eV": 4.09, "stable_charges": [1, 0, -1], "further_charges_may_be_stable": true, "transition_levels": [{"charges": "+1/0", "above_valence_band_eV": 3.54, "below_conduction_band_eV": 0.55}, {"charges": "0/-1", "above_valence_band_eV": 3.87, "below_conduction_band_eV": 0.22}]}, "ground_state": {"method": "r²SCAN", "program": "our DFT code", "energy_above_hull_meV_per_atom": 0, "magnetic_order": "none"}, "notes_on_the_results": {"notes": ["VASP then ran HSE06 on four of the defect's structures and on the perfect cell, with the atoms held. Those are the states that were stable in r²SCAN or might become so, and the hybrid hasn't tested any other charge. The valence-band top is the perfect cell's highest level, moved by r²SCAN's step from its k-point to the true top, and the gap of 4.1 eV is HSE06's by our DFT code.", "As the Fermi level rises through the gap, the defect's charge goes from +1 to 0, then −1. (+1/0) lies 3.54 eV above the valence-band top and 0.55 eV below the conduction-band bottom. (0/−1) lies 3.87 eV above the valence-band top and 0.22 eV below the conduction-band bottom.", "Counting from the valence-band top, the study from r²SCAN's energies, in the same gap, has (+1/0) at 3.27 eV. That study's energy at a charge of 0 isn't plain r²SCAN's, whose self-interaction tends to spread a carrier. The trapped electron's energy is taken from its orbital, as calculated in the same structure without that carrier. Not all of that study's levels are settled.", "At a charge of +1, it has 2 Be at 1.66 Å, where S had 4 Be at 2.11 Å, and lies 0.6 Å off the site. At a charge of 0, with one unpaired electron and 63% of the atoms' spin on two Be, it has 2 Be at 1.63 Å, where S had 4 Be at 2.11 Å, and lies 0.8 Å off the site. At a charge of −1, it has 2 Be at 1.57 Å, where S had 4 Be at 2.11 Å, and lies 1.1 Å off the site.", "With self-interaction taken out, the study in r²SCAN traps an electron 0.82 eV from the conduction-band bottom, at a charge of 0. Methods can differ by half an eV or more on such a carrier, even on one structure.", "No starting structure put a second electron into the first one's distortion, so a state with two may lie lower than any here, which would deepen its level or add one.", "HSE06 often makes so wide a gap too narrow, by a few tenths of an eV or, in the widest, by over 2 eV, so levels may lie further from one edge or both than is given, and one just inside the true gap may be missed."]}, "run_times": {"this_property": ["Our DFT code, r²SCAN single point (2 atoms, 7×7×7 k-mesh): 1 s on 4 vCPUs (Intel Xeon).", "Our DFT code, HSE06 single point with band energies (2 atoms, 6×6×6 k-mesh, bands at 2 k-points): 3 s on 16 vCPUs (AMD EPYC).", "Our DFT code, r²SCAN single point with band energies (2 atoms, 9×9×9 k-mesh, bands at 4 k-points): 2 s on 4 vCPUs (AMD EPYC).", "Our DFT code, r²SCAN DFPT Γ-point phonons, permittivity and Born charges with their ground state (2 atoms, 7×7×7 k-mesh, 8×8×8 k-mesh for the field's response in a reduced basis): 19 s on 4 vCPUs (AMD EPYC).", "pydefect, finite-size charge corrections, 14 runs: 2 to 3 s each on 4 vCPUs (AMD EPYC), summing to 39 s.", "Its runs, timed or not, include those on the perfect crystal, and the semilocal search for the defect's structures."]}}